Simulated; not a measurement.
{"formula": "Mn2CoRh", "space_group": "Imm2", "property": "altermagnetism and spin splitting", "method": {"name": "r²SCAN", "program": "dft", "known_error": "Its classing of a given order agreed with a second analysis for all 137 antiferromagnets in our tests, so it is as sure as the calculated order and structure."}, "notes": ["These values belong to the calculated collinear order, which may well not be the real one, and another order would have others.", "The remaining notes are on the crystal's structure and ground state.", "r²SCAN puts the magnetic metals Cr, Fe and Co too low in energy beside many of their compounds, so one that has been made can seem unstable, most of all where that element is among its competing phases.", "r²SCAN can give a metal moments that are too large, or that the real one lacks, and can choose the wrong order.", "r²SCAN's large moments on Mn made several metals' volumes over 5% too large in our tests."], "structure": {"cell": {"a": 3.095, "b": 4.103, "c": 8.315}, "sites": [["Mn", "2a", 0, 0, 0], ["Mn", "2b", 0, 0.5, 0.2421], ["Co", "2a", 0, 0, 0.5032], ["Rh", "2b", 0, 0.5, 0.7585]], "relaxed_in": "r²SCAN", "starting_structure": "a calculated one from the Alexandria database"}, "values": {"is_altermagnet": false, "largest_spin_moment_within_a_sphere_μB": 3.66}, "ground_state": {"method": "r²SCAN", "program": "dft", "energy_above_hull_meV_per_atom": 78, "magnetic_order": "antiferromagnetic"}, "notes_on_the_results": {"notes": ["In the calculated order, spins are parallel out to 2.57 Å, and opposed in all of the Mn1–Mn2 pairs at 2.64 Å and in none at 2.87 Å. An element's sites are numbered as they come in the structure. The real crystal's pattern can be another.", "It isn't an altermagnet, since a translation takes one spin's atoms to the other's, which makes the two spins' bands the same at every k-point. None of the orders that were searched is one.", "The remaining notes are on the crystal's structure and ground state.", "The crystal's relaxation began in space group I-4m2 with 4 atoms in the primitive cell, and didn't keep that symmetry."]}}